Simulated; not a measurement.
{"formula": "NiPtGa2", "space_group": "C2/m", "property": "plasma frequency and Fermi velocity", "method": {"name": "r²SCAN", "program": "The DFT code and BoltzTraP2 26.3.1", "known_error": "In our tests on 28 metals, its plasma frequencies missed the measured ones by 13% in the median and were mostly too high, most of all in the magnets Fe and FeSn, at 1.7 and 2.6 times the measured."}, "notes": ["BoltzTraP2 interpolated the bands from 514 irreducible k-points. The sums over the Fermi surface are at 300 K, without spin–orbit coupling. The plasma frequency is Drude's, unscreened. All electrons are taken to have one mean free path λ, which isn't calculated. Correlations that make electrons heavier are left out."], "structure": {"cell": {"a": 13.018, "b": 2.732, "c": 7.045, "beta": 108.88}, "sites": [["Ni", "4i", 0.0712, 0, 0.1765], ["Pt", "4i", 0.233, 0, 0.7815], ["Ga", "4i", 0.3599, 0, 0.5332], ["Ga", "4i", 0.4085, 0, 0.1113]], "relaxed_in": "r²SCAN", "starting_structure": "a calculated one from the Alexandria database"}, "values": {"plasma_frequency_eV": 4.9, "rms_fermi_velocity_1e5_m_per_s": 5.78, "resistivity_times_mean_free_path_1e-16_ohm_m2": 13.3, "lowest_plasma_frequency_eV": 4.58, "highest_plasma_frequency_eV": 5.36, "resistivity_times_mean_free_path_along_best_axis_1e-16_ohm_m2": 10.7, "resistivity_times_mean_free_path_along_worst_axis_1e-16_ohm_m2": 15.6}, "ground_state": {"method": "r²SCAN", "program": "dft", "energy_above_hull_meV_per_atom": 110, "magnetic_order": "none"}, "notes_on_the_results": {"notes": ["The plasma frequency is 5.36 eV along b, 4.72 at 20° from [10−1] and 4.58 at 15° from [101], with a root mean square of 4.90. On their own k-mesh, these sums have 0.41 states per eV and atom at the Fermi level.", "The resistivity times λ is 10.7 × 10⁻¹⁶ Ω m² along b, 14.8 at 9° from [10−1] and 15.6 at 25° from [101], with a harmonic mean of 13.3."]}, "run_times": {"this_property": ["r²SCAN single point with band energies, 3 runs (8 atoms, 450 k-points): from 8 s (bands at 176 k-points) to 17 s (bands at 320 k-points) on 16 vCPUs (AMD EPYC), summing to 33 s.", "BoltzTraP2, band interpolation and Boltzmann transport, 2 runs (8 atoms, 5 bands): 7 s (176 irreducible k-points) and 10 s (514 irreducible k-points) on 4 vCPUs (AMD EPYC).", "Together these used 9.9 vCPU-minutes."]}}